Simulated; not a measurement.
{"formula": "NbMoO4", "space_group": "Cmmm", "property": "Bader charges", "method": {"name": "r²SCAN+U (U = 2.7 eV on Mo), with Bader's analysis of the density", "program": "our DFT code", "known_error": "In our tests on over 100 crystals, our DFT code's and VASP's mean charges of an element differed by 0.01 e in the median, and by about 0.3 e at most, in perchlorates, where our DFT code's match a calculation with all the electrons."}, "notes": ["A Bader charge is not an oxidation state: in a salt it's usually smaller, and in an alloy it also counts how the atoms share the space.", "Our own script averages the atoms' charges, and gives any maximum of the density on a bond between two like atoms of a non-metal or metalloid to those atoms.", "The remaining notes are on the crystal's structure and ground state.", "The gap in r²SCAN+U may be too narrow, but a U on Mo or W can also open a gap in a crystal that is really a metal.", "r²SCAN+U can choose the wrong magnetic order, or give one to a crystal that really has none."], "caution": "The crystal's structure or ground state is in some doubt; see the notes after the results.", "values": {"mean_charges_e": {"Nb": 2.88, "Mo": 2.06, "O": -1.23}, "mean_basin_volumes_Å3": {"Nb": 9.1, "Mo": 12.2, "O": 12.6}}, "structure": {"cell": {"a": 6.738, "b": 6.817, "c": 3.126}, "sites": [["Nb", "2a", 0, 0, 0], ["Mo", "2c", 0.5, 0, 0.5], ["O", "4g", 0.2902, 0, 0], ["O", "4j", 0, 0.187, 0.5]], "relaxed_in": "r²SCAN+U (U = 2.7 eV on Mo)", "starting_structure": "a calculated one from the Materials Project"}, "ground_state": {"method": "r²SCAN+U", "program": "our DFT code", "energy_above_hull_meV_per_atom": 13, "magnetic_order": "antiferromagnetic"}, "notes_on_the_results": {"notes": ["The remaining notes are on the crystal's structure and ground state.", "The crystal lies 13 meV per atom above another structure of this formula, one from our own calculations in space group I4_1md.", "A U works against bonds between atoms of Mo or W, and favours moments in their place: in our tests with r²SCAN, it removed the pairs of MoO₂'s measured structure, and took the real La₂Mo₂O₇ from 9 to 67 meV per atom above the hull. Here such atoms have moments and lie near enough to bond, so those moments, the structure and any gap may be false, and the crystal may seem more stable than it is."]}, "run_times": {"this_property": ["Our DFT code, r²SCAN+U single point with Bader charges (12 atoms, 256 k-points, spin-polarised): 26 s on 4 vCPUs (AMD EPYC)."]}}